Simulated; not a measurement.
{"material": "amorphous SiO₂/largely crystalline HfO₂ with an oxide layer of 50% Li and 50% Ta", "family": "dipole layers between amorphous silica and largely crystalline hafnia", "design": {"dopant": "Li", "codopant": "Ta", "share": 50}, "added_cations_1e14_per_cm2": {"Li": 3.63, "Ta": 3.63}, "method": "Learned potentials made this structure. NEP89 quenched the two films, and PET-MAD relaxed them, and then, with every mass set to 25 u, melted the middle of the stack at 5000 K, held it at 3200 K for 4.5 ps, cooled it to 1400 K in 9 ps and then to 100 K, and relaxed it. r²SCAN at 500 eV (PAW, Γ point, dipole correction) then relaxed it for up to 12 steps, towards 0.12 eV/Å. Atoms tagged 0 stayed where the potentials put them, and those tagged 2 moved as one body. The undoped stacks' and crystalline oxides' values were calculated beforehand in the DFT code, with the same PAW files. A threshold shift is the vacuum step of a blank, which is the same stack with a layer of HfO₂, less this stack's.", "check_against_measurements": "This method missed its check: for six elements, differences between mean shifts were 0.32 V off, where 0.25 was allowed and predicting no change gives 0.44. That supports a large change's direction, and not its size. The other quantities are unchecked. No measured shift was compared for Li.", "limits": "There is no silicon channel, gate metal or fixed charge, and the layer was put at the interface by hand. The potentials have no explicit long-range electrostatics. PET-MAD's energies favour large dipoles more than r²SCAN's do, so it probably exaggerates differences between layers. The slab's free faces can set its gap. The melt's height is fixed by an assumed volume for each oxide, which the added thickness mostly repeats.", "note": "This is one small glass. Its step scatters from glass to glass by 0.6 to 1.2 V, depending on the layer, so only the mean of many is a prediction. A state's shares are as the DFT code divides it among the atoms, and another division would give other shares.", "zero_of_the_shifts": "The blank only adds HfO₂ to HfO₂, which should shift nothing, yet its vacuum step lies 0.26 ± 0.05 V from that of the stack with no layer, for an unknown cause. So the zero of these shifts is unsure by about that much, and those from the blank were mostly more negative than the measured ones.", "threshold_shift_of_all_cells_V": {"mean": -0.584, "standard_error": 0.069, "cells": 128, "mean_from_the_stack_with_no_layer": -0.319}, "r2SCAN": {"vacuum_step_hafnia_less_silica_eV": -1.656, "slab_gap_eV": 3.974, "highest_filled_state_shares": {"Si": 0.01, "O": 0.95, "Hf": 0.03, "Li": 0.01, "Ta": 0.0}, "lowest_empty_state_shares": {"Si": 0.0, "O": 0.34, "Hf": 0.09, "Li": 0.0, "Ta": 0.57}, "threshold_shift_V": -0.257, "largest_force_left_eV_per_angstrom": 0.112, "dopants": {"Li": {"effective_coordination_number": 3.41, "oxygen_bond_angstrom": 1.956, "share_of_its_oxygens_on_Si": 0.15, "share_of_its_oxygens_on_Hf": 0.85}, "Ta": {"effective_coordination_number": 4.35, "oxygen_bond_angstrom": 1.903, "share_of_its_oxygens_on_Si": 0.25, "share_of_its_oxygens_on_Hf": 0.56}}, "Si_O_Si_bridges": 43, "oxygens_on_one_Si": 10, "O_O_bonds": 0}, "structure_from_the_learned_potentials": {"cell_angstrom": [10.5, 10.5, 29.0], "elements": "Si Si O O O O Si Si O Si Si Si O O Si O O O O O Si Si Si O Si Si O O Si Si O Si O O O O O Si Si O O O O O O O O O O O Si O Si O O O Si O O O Si O O O O O O O O Si Si O O O O O O O O Hf Hf O Hf Hf O O Hf O O Hf Hf O O O Hf O O O O O O O Hf O O Hf Hf Hf Hf O O Hf Hf O O O Hf Hf O O O O O O Hf O O Hf Hf O O O O Hf O O Hf O O O Hf O Hf O Li Li Ta O O O O O O O O Ta Li Ta Li O O Ta O O", "tags": "01010001011101111101010101100000111011110001101110110101101000011001101012222211222222211221121212121111111222211221222111212212121221111122111111111111111111111111", "positions_angstrom": [[0.085, 1.847, 6.475], [1.039, 8.193, 9.524], [5.733, 1.923, 9.138], [1.794, 2.452, 11.05], [9.48, 2.924, 5.844], [9.494, 8.159, 6.415], [8.336, 3.964, 6.471], [0.849, 9.667, 12.237], [6.788, 7.422, 6.185], [3.329, 2.723, 11.474], [6.819, 1.395, 10.203], [3.586, 10.441, 12.651], [6.843, 3.628, 5.896], [3.654, 6.535, 12.09], [4.486, 7.794, 11.445], [3.51, 3.873, 12.612], [5.975, 8.081, 11.99], [10.143, 0.267, 12.324], [8.656, 5.58, 6.366], [6.565, 9.05, 15.392], [0.212, 9.227, 6.766], [0.64, 3.576, 11.32], [4.4, 2.756, 8.742], [0.024, 3.028, 12.696], [8.275, 7.118, 6.847], [8.691, 7.344, 10.008], [1.266, 9.239, 10.737], [4.267, 8.167, 5.404], [3.259, 9.254, 6.154], [3.869, 7.798, 8.522], [1.657, 8.867, 6.043], [5.261, 3.991, 6.157], [8.116, 4.03, 12.279], [8.078, 6.115, 10.849], [0.638, 8.309, 13.036], [4.216, 2.88, 5.532], [3.696, 9.179, 11.667], [6.043, 10.199, 14.461], [8.161, 5.631, 12.4], [3.909, 3.383, 10.118], [1.594, 2.156, 5.926], [10.28, 0.24, 6.279], [2.362, 7.375, 8.95], [4.738, 7.689, 9.857], [2.017, 0.057, 12.998], [8.092, 7.309, 8.467], [8.334, 1.637, 9.646], [4.014, 1.339, 11.939], [6.122, 3.426, 13.906], [3.715, 9.208, 7.724], [7.246, 2.852, 12.924], [8.33, 8.648, 10.964], [5.203, 6.975, 6.083], [7.799, 5.833, 15.821], [8.313, 3.641, 8.051], [6.998, 10.146, 13.075], [6.992, 9.311, 11.652], [0.012, 2.103, 8.076], [10.312, 7.196, 9.895], [4.516, 6.73, 7.522], [3.172, 1.799, 6.203], [5.078, 5.465, 5.457], [3.427, 1.845, 7.814], [1.427, 5.016, 11.582], [10.09, 3.623, 10.093], [3.462, 0.288, 5.646], [4.916, 3.97, 7.769], [4.48, 10.115, 13.948], [6.51, 10.327, 10.48], [9.313, 2.744, 8.945], [2.703, 5.289, 12.592], [0.502, 9.185, 8.384], [3.316, 9.852, 19.945], [4.295, 4.266, 21.784], [1.818, 2.511, 23.541], [4.628, 6.016, 23.595], [9.877, 2.509, 23.596], [1.819, 6.013, 23.542], [3.401, 6.012, 19.98], [0.39, 6.845, 14.286], [3.185, 9.513, 22.068], [7.067, 9.514, 23.54], [5.772, 7.762, 23.17], [0.521, 4.258, 23.171], [4.295, 0.764, 21.784], [1.767, 7.764, 21.583], [0.52, 7.76, 23.17], [4.69, 6.328, 15.221], [5.718, 9.075, 19.339], [0.523, 0.759, 23.171], [8.436, 9.512, 22.068], [6.937, 6.087, 13.358], [8.835, 4.442, 18.012], [9.547, 0.76, 21.783], [1.652, 0.521, 19.415], [7.018, 7.759, 21.583], [2.82, 2.41, 19.952], [1.818, 9.511, 23.541], [9.524, 6.062, 13.136], [7.069, 6.015, 23.543], [0.494, 9.488, 19.893], [0.144, 7.685, 17.917], [6.24, 5.111, 14.956], [0.679, 2.626, 15.127], [4.312, 0.844, 17.818], [7.128, 7.613, 19.421], [10.153, 3.822, 19.343], [3.184, 6.015, 22.069], [5.77, 0.762, 23.171], [4.627, 9.512, 23.595], [7.065, 2.511, 23.54], [0.242, 7.473, 19.87], [2.943, 4.344, 19.119], [9.878, 6.01, 23.593], [1.767, 4.262, 21.585], [6.381, 3.634, 16.693], [8.434, 2.509, 22.069], [8.435, 6.01, 22.068], [4.625, 2.516, 23.596], [8.284, 9.44, 20.009], [9.103, 10.402, 17.465], [7.892, 7.779, 17.663], [9.545, 4.258, 21.784], [8.333, 2.821, 19.934], [3.185, 2.514, 22.068], [7.017, 0.762, 21.584], [0.302, 5.355, 15.969], [5.77, 4.264, 23.172], [8.674, 0.713, 19.182], [7.015, 4.264, 21.585], [6.39, 5.764, 19.1], [1.768, 0.764, 21.583], [9.546, 7.761, 21.781], [6.806, 3.917, 18.753], [1.231, 3.468, 17.834], [8.892, 6.478, 19.902], [5.156, 0.374, 19.597], [2.115, 5.521, 14.121], [4.296, 7.764, 21.782], [9.877, 9.51, 23.595], [0.139, 9.409, 16.591], [1.826, 7.945, 15.589], [9.187, 6.35, 17.096], [4.782, 3.456, 18.561], [3.373, 9.824, 17.175], [7.709, 7.656, 14.837], [4.998, 2.251, 16.689], [3.474, 3.021, 15.954], [10.375, 0.088, 15.007], [6.75, 1.34, 18.666], [3.887, 8.037, 17.519], [2.828, 5.323, 17.183], [8.285, 1.936, 13.847], [0.819, 5.459, 19.478], [10.488, 1.771, 19.331], [1.573, 3.924, 16.052], [7.471, 9.43, 16.892], [10.093, 1.502, 13.797], [3.988, 7.886, 19.456], [5.84, 1.089, 15.428], [6.642, 2.095, 11.647], [3.263, 6.926, 16.272], [9.625, 7.793, 15.541], [1.625, 10.378, 17.498]]}, "structure_after_r2SCAN": {"cell_angstrom": [10.5, 10.5, 29.0], "elements": "Si Si O O O O Si Si O Si Si Si O O Si O O O O O Si Si Si O Si Si O O Si Si O Si O O O O O Si Si O O O O O O O O O O O Si O Si O O O Si O O O Si O O O O O O O O Si Si O O O O O O O O Hf Hf O Hf Hf O O Hf O O Hf Hf O O O Hf O O O O O O O Hf O O Hf Hf Hf Hf O O Hf Hf O O O Hf Hf O O O O O O Hf O O Hf Hf O O O O Hf O O Hf O O O Hf O Hf O Li Li Ta O O O O O O O O Ta Li Ta Li O O Ta O O", "tags": "01010001011101111101010101100000111011110001101110110101101000011001101012222211222222211221121212121111111222211221222111212212121221111122111111111111111111111111", "positions_angstrom": [[0.085, 1.847, 6.475], [1.037, 8.174, 9.504], [5.733, 1.923, 9.138], [1.776, 2.376, 11.007], [9.48, 2.924, 5.844], [9.494, 8.159, 6.415], [8.336, 3.964, 6.471], [0.837, 9.598, 12.206], [6.788, 7.422, 6.185], [3.311, 2.618, 11.444], [6.824, 1.342, 10.165], [3.563, 10.35, 12.642], [6.843, 3.628, 5.896], [3.722, 6.398, 12.039], [4.511, 7.704, 11.435], [3.49, 3.737, 12.617], [5.996, 8.026, 11.963], [10.127, 0.193, 12.255], [8.656, 5.58, 6.366], [6.558, 8.91, 15.279], [0.212, 9.227, 6.766], [0.648, 3.519, 11.298], [4.4, 2.756, 8.742], [0.028, 2.97, 12.673], [8.275, 7.118, 6.847], [8.706, 7.295, 9.989], [1.285, 9.208, 10.714], [4.267, 8.167, 5.404], [3.259, 9.254, 6.154], [3.869, 7.798, 8.522], [1.657, 8.867, 6.043], [5.261, 3.991, 6.157], [8.101, 3.922, 12.192], [8.086, 6.041, 10.785], [0.616, 8.226, 12.98], [4.216, 2.88, 5.532], [3.66, 9.036, 11.728], [6.052, 10.108, 14.398], [8.148, 5.52, 12.32], [3.893, 3.347, 10.126], [1.594, 2.156, 5.926], [10.28, 0.24, 6.279], [2.362, 7.375, 8.95], [4.748, 7.681, 9.845], [1.991, -0.015, 12.998], [8.092, 7.309, 8.467], [8.339, 1.622, 9.63], [3.982, 1.215, 11.865], [6.127, 3.319, 13.86], [3.715, 9.208, 7.724], [7.255, 2.751, 12.88], [8.352, 8.58, 10.964], [5.203, 6.975, 6.083], [7.811, 5.702, 15.709], [8.313, 3.641, 8.051], [6.99, 10.101, 13.012], [7.0, 9.259, 11.598], [0.012, 2.103, 8.076], [10.326, 7.159, 9.872], [4.516, 6.73, 7.522], [3.172, 1.799, 6.203], [5.078, 5.465, 5.457], [3.427, 1.845, 7.814], [1.459, 4.946, 11.558], [10.086, 3.619, 10.09], [3.462, 0.288, 5.646], [4.916, 3.97, 7.769], [4.47, 10.069, 13.94], [6.537, 10.257, 10.401], [9.313, 2.744, 8.945], [2.746, 5.185, 12.556], [0.502, 9.185, 8.384], [3.284, 9.711, 19.834], [4.256, 4.121, 21.664], [1.779, 2.365, 23.422], [4.588, 5.87, 23.476], [9.838, 2.363, 23.476], [1.779, 5.868, 23.422], [3.366, 5.873, 19.865], [0.387, 6.727, 14.188], [3.145, 9.367, 21.949], [7.028, 9.369, 23.42], [5.733, 7.616, 23.05], [0.482, 4.113, 23.051], [4.256, 0.618, 21.665], [1.728, 7.618, 21.463], [0.481, 7.614, 23.05], [4.701, 6.247, 15.142], [5.68, 8.949, 19.235], [0.484, 0.614, 23.052], [8.396, 9.366, 21.948], [6.916, 5.962, 13.272], [8.816, 4.32, 17.928], [9.508, 0.615, 21.664], [1.634, 0.383, 19.284], [6.978, 7.614, 21.463], [2.813, 2.256, 19.833], [1.779, 9.366, 23.422], [9.517, 5.94, 13.05], [7.03, 5.869, 23.423], [0.468, 9.361, 19.779], [0.124, 7.549, 17.812], [6.231, 5.005, 14.888], [0.741, 2.489, 15.058], [4.271, 0.721, 17.714], [7.099, 7.498, 19.289], [10.141, 3.674, 19.233], [3.144, 5.87, 21.949], [5.731, 0.616, 23.051], [4.587, 9.367, 23.476], [7.026, 2.366, 23.42], [0.201, 7.345, 19.761], [2.947, 4.203, 19.011], [9.839, 5.864, 23.474], [1.728, 4.117, 21.466], [6.374, 3.536, 16.626], [8.395, 2.364, 21.95], [8.395, 5.865, 21.948], [4.585, 2.37, 23.477], [8.273, 9.288, 19.887], [9.088, 10.244, 17.37], [7.87, 7.642, 17.542], [9.506, 4.112, 21.665], [8.312, 2.675, 19.819], [3.145, 2.369, 21.948], [6.978, 0.616, 21.464], [0.303, 5.216, 15.883], [5.73, 4.118, 23.052], [8.652, 0.563, 19.068], [6.975, 4.118, 21.466], [6.357, 5.649, 18.992], [1.728, 0.619, 21.464], [9.506, 7.616, 21.662], [6.804, 3.813, 18.678], [1.238, 3.333, 17.756], [8.851, 6.359, 19.784], [5.113, 0.25, 19.48], [2.159, 5.451, 14.076], [4.257, 7.619, 21.662], [9.838, 9.364, 23.475], [0.128, 9.266, 16.487], [1.804, 7.842, 15.497], [9.179, 6.212, 16.996], [4.797, 3.31, 18.497], [3.357, 9.716, 16.977], [7.701, 7.522, 14.708], [5.023, 2.126, 16.625], [3.499, 2.9, 15.886], [10.342, -0.013, 14.937], [6.722, 1.174, 18.539], [3.845, 7.92, 17.404], [2.84, 5.194, 17.096], [8.3, 1.863, 13.811], [0.771, 5.326, 19.379], [10.459, 1.617, 19.202], [1.597, 3.803, 15.979], [7.459, 9.299, 16.78], [10.102, 1.409, 13.733], [3.946, 7.783, 19.327], [5.911, 0.975, 15.384], [6.624, 1.975, 11.635], [3.24, 6.804, 16.159], [9.618, 7.655, 15.434], [1.615, 10.24, 17.375]]}, "run_times": ["melt and quench of 2 cells with the learned potential PET-MAD, 64 runs (164 atoms): 1,994 to 6,087 s each on 4 vCPUs (AMD EPYC, Intel Xeon).", "r²SCAN relaxation, 128 runs (164 atoms): 133 to 857 s each on 16 vCPUs (AMD EPYC, Intel Xeon).", "HSE06 single point, 4 runs (164 atoms): 592 to 781 s each on 16 vCPUs (AMD EPYC, Intel Xeon)."]}